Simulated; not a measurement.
{"formula": "C14H20CoN18S2", "space_group": "P-1", "property": "magnetic ground state among collinear orders", "method": {"name": "r²SCAN+rVV10", "program": "dft", "known_error": "On insulators without a U in our tests, it told rightly whether a magnet has a net moment or is an antiferromagnet in 124 of 135, missed measured ordered moments by 0.4 μB on average, and gave an order to 9 of 22 that really have none. Its competing phases and elements may have used one too. Put on one zero, their energies agreed within 0.13 meV per atom in nine of ten, but about one magnetic run in fifty ended in another state."}, "notes": ["The moments are spins alone, and a site's is that within a sphere whose radius is about 0.4 of its atom's shortest bond.", "A label such as N1 counts that element's sites, in the structure's order.", "Without a U, the gap in r²SCAN+rVV10 of a compound with moments on an open d shell can be several times too narrow."], "caution": "Some of these results are doubtful; see the notes after them.", "structure": {"cell": {"a": 6.423, "b": 8.897, "c": 10.838, "alpha": 68.64, "beta": 84.03, "gamma": 79.34}, "sites": [["Co", "1a", 0, 0, 0], ["C", "2i", 0.0535, 0.3531, 0.8104], ["C", "2i", 0.0398, 0.3159, 0.3994], ["C", "2i", 0.1329, 0.6419, 0.6991], ["C", "2i", 0.2657, 0.2806, 0.3459], ["C", "2i", 0.3014, 0.122, 0.318], ["C", "2i", 0.3305, 0.8061, 0.2188], ["C", "2i", 0.4016, 0.9007, 0.8487], ["N", "2i", 0.0876, 0.2403, 0.9288], ["N", "2i", 0.1232, 0.4864, 0.8075], ["N", "2i", 0.1543, 1.0178, 0.7107], ["N", "2i", 0.1818, 0.3074, 0.9972], ["N", "2i", 0.205, 0.4552, 0.925], ["N", "2i", 0.1982, 0.9623, 0.8407], ["N", "2i", 0.2506, 0.9028, 0.1221], ["N", "2i", 0.3235, 0.9914, 0.6415], ["N", "2i", 0.4803, 0.9182, 0.7265], ["H", "2i", 0.0193, 0.6592, 0.2699], ["H", "2i", 0.0033, 0.2094, 0.4838], ["H", "2i", 0.0276, 0.4138, 0.4395], ["H", "2i", 0.121, 0.7324, 0.7463], ["H", "2i", 0.2034, 0.1279, 0.2399], ["H", "2i", 0.2891, 0.6325, 0.6493], ["H", "2i", 0.2716, 0.0198, 0.4075], ["H", "2i", 0.3017, 0.3812, 0.2557], ["H", "2i", 0.3752, 0.2696, 0.4206], ["H", "2i", 0.4924, 0.8481, 0.9365], ["S", "2i", 0.4346, 0.6734, 0.3531]], "relaxed_in": "r²SCAN+rVV10", "starting_structure": "a measured one from the Crystallography Open Database"}, "values": {"magnetic_order": "ferromagnetic", "kind_of_order_is_decided_in_this_method": false, "net_moment_μB_per_formula_unit": 3.0, "magnetisation_T": 0.062, "site_moments_μB": {"Co": 2.55, "N1": 0.03, "N6": 0.03}}, "ground_state": {"method": "r²SCAN+rVV10", "program": "dft", "energy_above_hull_meV_per_atom": 285}, "notes_on_the_results": {"notes": ["The lowest orders that were compared lie within 1 meV per magnetic atom of each other, so in this method the crystal would order only below about 10 K, if at all, unless other pairs of spins couple more strongly.", "Its volume ends 6% smaller than in the measured structure from which it began. The calculation leaves out thermal and zero-point expansion.", "The magnetic order is undecided, since the lowest states are too close to rank with confidence. One of them has opposed spins and no net moment, and the values are for another.", "No state is clearly lower than this one, of those found from 16 collinear starts. With the two compared states relaxed and with the full k-points, the best other state, in which the share of Co–Co pairs that are opposed is all at 6.42 Å, all at 8.90 Å and none at 10.84 Å, lies 0.1 meV per Co lower. That is so slight that parallel spins are shown by convention.", "Other spin states of Co were relaxed from the one that is given, of a net 3 μB per Co, with any net moment held. They kept its symmetry, so another distortion could lower them. The state of 1 μB lies 9 meV per Co higher."]}}